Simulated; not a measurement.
{"formula": "NaTiVTe4", "space_group": "P1", "property": "orbital make-up of the electronic states", "method": {"name": "r²SCAN+rVV10, with Löwdin's projections of the states", "program": "our DFT code", "known_error": "In our tests on 61 crystals, our DFT code and VASP agreed within 0.05 eV on a centre and 1 point on a share nine times in ten, but another choice of orbitals often changes a share by 10 to 60% of itself, and typically moves a centre by 0.1 eV, or by 0.3 for an early metal's d and 0.7 for a metal's p."}, "notes": ["Our DFT code projects the states on free atoms' orbitals, made orthogonal by Löwdin's method, and our own script averages over energy, so counts and shares are approximate.", "A shell's centre is the mean energy of the middle 80% of its filled states, over all its element's atoms, and its marks are the means around their 10% and 90% points. Its count includes its share of the bonds, so a formally empty shell has one too.", "Energies are from the Fermi level, and states are counted down to −17 eV. A shell may have gaps between its marks, so its centre is a mean and needn't be a level. Weight in a distant band can pull a mark far out, and the centre too.", "Densities of states are of both spins, and are converged to about 5%, except beside narrow peaks and in dips. Those at the Fermi level are averaged over about 0.1 eV, so beside a steep edge they take in its tail.", "The rest of the states lies in shells that aren't named, such as most elements' outer s, or in no orbital, as between the atoms. Most metals' empty p shells aren't projected on, so their neighbours' counts and shares take in part of that weight.", "These states are calculated without spin–orbit coupling, which would split Te 5p.", "The remaining notes are on the crystal's structure and ground state.", "r²SCAN+rVV10 can give a metal moments that are too large, or that the real one lacks, and can choose the wrong order."], "caution": "The crystal's structure or ground state is in some doubt; see the notes after the results.", "values": {"filled_shells": {"Ti 3d": {"electrons_per_atom": 2.8, "centre_eV": -2.37, "lower_mark_eV": -5.7, "upper_mark_eV": -0.6}, "V 3d": {"electrons_per_atom": 3.8, "centre_eV": -1.49, "lower_mark_eV": -3.8, "upper_mark_eV": -0.4}, "Te 5s": {"electrons_per_atom": 1.8, "centre_eV": -11.14, "lower_mark_eV": -11.9, "upper_mark_eV": -9.2}, "Te 5p": {"electrons_per_atom": 4.5, "centre_eV": -2.75, "lower_mark_eV": -4.4, "upper_mark_eV": -1.1}}, "states_at_the_fermi_level_per_eV_per_atom": 0.33, "mean_states_per_eV_per_atom_in_ranges_from_the_fermi_level": {"−1.5 to 0 eV": 0.56, "−0.3 to 0 eV": 0.25, "0 to 0.3 eV": 0.32, "0 to 1.5 eV": 0.68}, "shares_at_the_fermi_level_percent": {"V 3d": 39, "Te 5p": 37, "Ti 3d": 21, "Te 5s": 1, "the rest": 3}, "states_at_the_fermi_level_per_eV_per_atom_of_its_element": {"Ti 3d": 0.48, "V 3d": 0.9, "Te 5s": 0.004, "Te 5p": 0.21}}, "structure": {"cell": {"a": 6.612, "b": 7.681, "c": 8.169, "alpha": 76.36, "beta": 82.4, "gamma": 90}, "sites": [["Na", "1a", 0, 0, 0], ["Na", "1a", 0.0119, 0.4859, 0.0017], ["Ti", "1a", 0.4058, 0.6193, 0.4983], ["Ti", "1a", 0.4152, 0.1185, 0.4971], ["V", "1a", 0.8671, 0.391, 0.4966], ["V", "1a", 0.8671, 0.8476, 0.4969], ["Te", "1a", 0.0769, 0.1657, 0.3105], ["Te", "1a", 0.0929, 0.6722, 0.2871], ["Te", "1a", 0.1843, 0.8185, 0.6975], ["Te", "1a", 0.185, 0.3193, 0.696], ["Te", "1a", 0.584, 0.4255, 0.2749], ["Te", "1a", 0.5837, 0.9242, 0.2745], ["Te", "1a", 0.678, 0.5613, 0.7274], ["Te", "1a", 0.6943, 0.0657, 0.7101]], "relaxed_in": "r²SCAN+rVV10", "starting_structure": "a calculated one, made by putting other elements into a structure from the Materials Project or the Crystallography Open Database and relaxing it with the learned potential PET-OMat"}, "ground_state": {"method": "r²SCAN+rVV10", "program": "our DFT code", "energy_above_hull_meV_per_atom": 25, "magnetic_order": "ferromagnetic", "kind_of_order_is_decided_in_this_method": false}, "notes_on_the_results": {"notes": ["Within 1.5 eV of the Fermi level the density of states, per eV and atom and averaged over about 0.1 eV, is highest (1.21) at +1.10 eV. It stays above half of that from +0.58 to +1.38 eV. Within 1.5 eV of the Fermi level it is lowest (0.22) at −0.15 eV.", "The remaining notes are on the crystal's structure and ground state.", "The crystal's relaxation began in space group Cm with 7 atoms in the primitive cell, and didn't keep that symmetry.", "Started from a learned potential's guess instead, DFT relaxes the crystal into another form, with space group Cm and 27.87 Å³ per atom, which is 13 meV per atom lower, and which the energy above the hull doesn't count.", "The magnetic order is undecided, since an order that lay near or below parallel spins in rougher runs has no final run on this structure."]}, "run_times": {"this_property": ["Our DFT code, r²SCAN+rVV10 single point with density of states (28 atoms, 72 k-points, 420-point k-mesh for the density of states, spin-polarised): 22 min on 16 vCPUs (AMD EPYC)."]}}